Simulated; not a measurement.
{"formula": "LaHfSbO6", "space_group": "P312", "property": "band gap under pressure", "method": {"name": "r²SCAN, from cells of slightly less and more volume with the shape and atoms relaxed, at 0 K", "program": "dft", "known_error": "In our tests of r²SCAN on nine mostly stiff crystals without moments, the gap's dE/d ln V was on average 1.0 eV from the measured one and its dE/dP 7 meV per GPa, though a soft crystal's error per GPa can be many times that."}, "notes": ["The slopes leave out spin–orbit coupling, which can change them.", "The remaining notes are on the crystal's structure and ground state.", "The gap in r²SCAN is typically 20 to 30% too narrow, by our tests."], "structure": {"cell": {"a": 5.394, "c": 5.153}, "sites": [["La", "1a", 0, 0, 0], ["Hf", "1d", "1/3", "2/3", 0.5], ["Sb", "1f", "2/3", "1/3", 0.5], ["O", "6l", 0.3747, 0.0131, 0.285]], "relaxed_in": "r²SCAN", "starting_structure": "a calculated one, made by putting other elements into a structure from the Materials Project or the Crystallography Open Database and relaxing it with the learned potential PET-OMat"}, "values": {"gap_slope_with_pressure_meV_per_GPa": 30.7, "gap_slope_with_log_volume_eV": -4.05, "least_direct_gap_slope_with_log_volume_eV": -3.05, "hydrostatic_bulk_modulus_GPa": 132}, "ground_state": {"method": "r²SCAN", "program": "dft", "energy_above_hull_meV_per_atom": 37, "band_gap_eV": 4.09, "band_gap_with_spin_orbit_eV": 4.09, "magnetic_order": "none"}, "notes_on_the_results": {"notes": ["With 2% less and more volume (steps of 0.02 in ln V), and the shape and atoms relaxed, the pressure changes by +2.74 and −2.54 GPa, which is a bulk modulus of 132 GPa. Each 1% of volume changes a by 0.19% and c by 0.63%.", "The r²SCAN gap changes by +79 meV when squeezed and by −83 meV when stretched, so dE/d ln V is −4.05 eV and dE/dP is 30.7 meV per GPa.", "The least direct gap changes by +60 meV when squeezed and by −62 meV when stretched, so its dE/d ln V is −3.05 eV and its dE/dP is 23.1 meV per GPa."]}, "run_times": {"this_property": ["r²SCAN relaxation in a fixed cell, 5 runs (9 atoms, 7×7×7 k-mesh): from 6 s (1 step) to 10 s (4 steps) on 16 vCPUs (AMD EPYC), summing to 43 s.", "r²SCAN single point with band energies, 3 runs (9 atoms, 81 k-points, bands at 39 k-points): 9 to 10 s each on 4 vCPUs (AMD EPYC), summing to 28 s.", "Together these used 13 vCPU-minutes."]}}